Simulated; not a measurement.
{"formula": "C18H12ClN5", "space_group": "P-1", "property": "band gap", "method": {"name": "HSE06, without phonons or spin–orbit coupling, but for the values that name the coupling", "program": "dft", "known_error": "In our tests on crystals of molecules or rare-gas atoms, HSE06's gap was 2 to 4.6 eV narrower than our G₀W₀'s and 3.8 narrower than one measured band gap, though 0.3 above one edge of absorption."}, "notes": ["Coordinates of k are in the reciprocal axes of the conventional cell."], "values": {"band_gap_eV": 4.04, "gap_type": "direct", "valence_top_at": "Γ", "conduction_bottom_at": "Γ", "least_direct_gap_eV": 4.04, "band_gap_with_spin_orbit_eV": 4.04}, "structure": {"cell": {"a": 8.259, "b": 8.747, "c": 11.377, "alpha": 101.29, "beta": 96.14, "gamma": 109.97}, "sites": [["C", "2i", 0.0022, 0.067, 0.2831], ["C", "2i", 0.1203, 0.8885, 0.5381], ["C", "2i", 0.0885, 0.4441, 0.862], ["C", "2i", 0.127, 0.9911, 0.65], ["C", "2i", 0.1323, 0.2248, 0.3306], ["C", "2i", 0.1273, 0.3185, 0.4438], ["C", "2i", 0.1248, 0.509, 0.7618], ["C", "2i", 0.2036, 0.3823, 0.9159], ["C", "2i", 0.2586, 0.4881, 0.4925], ["C", "2i", 0.2747, 0.5098, 0.7173], ["C", "2i", 0.3095, 0.8552, 0.0921], ["C", "2i", 0.3481, 0.8275, 0.2062], ["C", "2i", 0.354, 0.3829, 0.8716], ["C", "2i", 0.3605, 0.0201, 0.0819], ["C", "2i", 0.3893, 0.4473, 0.7708], ["C", "2i", 0.4363, 0.9645, 0.3043], ["C", "2i", 0.428, 0.7303, 0.6113], ["C", "2i", 0.4826, 0.1253, 0.2844], ["H", "2i", 0.0031, -0.0098, 0.196], ["H", "2i", -0.0282, 0.4415, 0.8975], ["H", "2i", 0.0351, 0.5553, 0.7175], ["H", "2i", 0.2186, 0.931, 0.4832], ["H", "2i", 0.2299, 0.1142, 0.6823], ["H", "2i", 0.2367, 0.2757, 0.2827], ["H", "2i", 0.2425, 0.7528, 0.0119], ["H", "2i", 0.3114, 0.702, 0.2205], ["H", "2i", 0.331, 0.0463, -0.0057], ["H", "2i", 0.4418, 0.3341, 0.9154], ["H", "2i", 0.4707, 0.9461, 0.3935], ["H", "2i", 0.5049, 0.4491, 0.733], ["N", "2i", 0.003, 0.2637, 0.5087], ["N", "2i", 0.3131, 0.5747, 0.6129], ["N", "2i", 0.3372, 0.5842, 0.4234], ["N", "2i", 0.4458, 0.1535, 0.175], ["N", "2i", 0.4429, 0.7356, 0.4976], ["Cl", "2i", 0.1584, 0.3028, 0.0425]], "relaxed_in": "r²SCAN+rVV10", "starting_structure": "a measured one from the Crystallography Open Database"}, "ground_state": {"method": "r²SCAN+rVV10", "program": "dft", "energy_above_hull_meV_per_atom": 285, "band_gap_eV": 3.26, "magnetic_order": "none"}, "notes_on_the_results": {"notes": ["The valence bands are as high at the zone-boundary point k = (0.5, 0, −0.5), to within 0.01 eV.", "Spin–orbit coupling doesn't change the gap in r²SCAN on this structure, and so is taken not to change HSE06's.", "The remaining notes are on the crystal's structure and ground state.", "Its volume ends 7% smaller than in the measured structure from which it began. The calculation leaves out thermal and zero-point expansion."]}, "run_times": {"this_property": ["HSE06 single point with band energies (72 atoms, 8 k-points, bands at 4 k-points): 29 s on 32 vCPUs (Intel Xeon).", "r²SCAN single point, 2 runs (72 atoms): 19 s (18 k-points) and 40 s (60 k-points) on 16 vCPUs (Intel Xeon).", "r²SCAN single point with band energies, 3 runs (72 atoms, 18 k-points): from 19 s (bands at 15 k-points) to 56 s (bands at 96 k-points) on 16 vCPUs (Intel Xeon), summing to 1.7 min.", "r²SCAN+SOC single point with band energies (72 atoms, 18 k-points, with a search for the band edges over many further k-points): 36 s on 16 vCPUs (Intel Xeon).", "Together these used 67 vCPU-minutes.", "Of these, the runs added for a study of the band edges with spin–orbit coupling (methods run: r²SCAN, r²SCAN+SOC) used 52 vCPU-minutes.", "A calculation may also rest on runs that weren't added for it."]}}